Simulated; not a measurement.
{"formula": "BaTiO3", "space_group": "P4mm", "property": "point defect", "of": {"defect": "Ni on Ba's site"}, "method": {"name": "r²SCAN supercell at one k-point, searched from several starting structures in PBEsol, corrected for its size, and set against HSE06's band edges", "program": "VASP 6.6.1, with our DFT code for the band edges and the permittivity, and pydefect 0.10.1 for the correction", "known_error": "Twenty-nine levels of Ti to Cu, nearly all in tetrahedral semiconductors, were 0.2 eV from measured ones on average, but both in gaps of over 3.5 eV were 0.8 too high; formation energies were 0.5 eV off for Schottky and Frenkel pairs, nearly all in halides, and a like calculation of neutral oxygen vacancies was 0.8 eV off. This method failed a later check on 3d metals on a host atom's site, though it would have passed without the cases in Ge. It missed 8 of 35 measured levels, and we allowed at most a fifth. With each missed one put at a band edge, it was off by 19% of the gap on average, and a guess of mid-gap by 23%. That leaves out 10 more, which it hadn't been run for. Of the 19 in hosts other than Ge it missed 1, and was off by 10%, against that guess's 24%."}, "notes": ["Charges from +2 to −2 were calculated, in a supercell of 60 atoms whose images lie 9.8 Å apart. There, at one mean-value k-point, away from Γ, VASP relaxed 34 defect structures with PBEsol, and then, with r²SCAN, the best at each charge that the defect held. A relaxation stops, often at its first step in the second functional, once it is predicted to gain under 4 meV more in the first or 8 meV in the second, and that gain is counted. One that runs out of steps may have up to 50 meV left. The size correction (after Kumagai and Oba) uses a static permittivity taken as 21 to over 200 by axis. In our DFT code's perturbation theory with r²SCAN a polar vibration is imaginary, at 129i cm⁻¹, so the crystal has no static permittivity of its own, and that vibration is taken as real and very soft.", "The remaining notes are on the crystal's structure and ground state.", "The gap in r²SCAN is typically 20 to 30% too narrow, by our tests."], "caution": "Some of these results are doubtful; see the notes after them.", "structure": {"cell": {"a": 3.972, "c": 4.113}, "sites": [["Ba", "1a", 0, 0, 0], ["Ti", "1b", 0.5, 0.5, 0.4819], ["O", "1b", 0.5, 0.5, 0.0391], ["O", "2c", 0.5, 0, 0.5222]], "relaxed_in": "r²SCAN", "starting_structure": "a measured one from the Crystallography Open Database"}, "values": {"host_band_gap_eV": 3.31, "stable_charges": [2, 1, 0, -1], "further_charges_may_be_stable": true, "transition_levels": [{"charges": "+2/+1", "above_valence_band_eV": 0.46, "below_conduction_band_eV": 2.85}, {"charges": "+1/0", "above_valence_band_eV": 1.55, "below_conduction_band_eV": 1.76}, {"charges": "0/-1", "above_valence_band_eV": 2.92, "below_conduction_band_eV": 0.39}], "formation_energy_with_fermi_level_at_valence_band_top_eV": {"+2": -0.47, "+1": -0.01, "0": 1.54, "-1": 4.46, "-2": 8.45}, "formation_energy_with_fermi_level_in_mid_gap_eV": 1.54, "growth_for_these_energies": {"favours_the_defect": "most", "chemical_potentials_from_elements_at_0_K_eV": {"Ni": -1.24, "Ba": -5.8}, "in_equilibrium_with": ["solid NiO from the Materials Project", "solid Ba₄Ti₁₃O₃₀ from the Materials Project"]}, "unpaired_electrons": {"+2": 2, "+1": 1, "0": null, "-1": 1}, "capture_of_a_carrier": {"charge_before": 1, "captures": "electron", "zero_phonon_line_eV": 1.76, "relaxation_energy_eV": 0.82, "mean_phonon_energy_meV": 66, "huang_rhys_factor": 12.5, "classical_barrier_to_nonradiative_capture_eV": 0.27, "emission_peak_if_radiative_eV": 0.94, "emission_width_at_300_K_eV": 0.59}}, "ground_state": {"method": "r²SCAN", "program": "our DFT code", "energy_above_hull_meV_per_atom": 0, "magnetic_order": "none"}, "notes_on_the_results": {"notes": ["By its imaginary polar vibration the perfect crystal would distort at 0 K, and these numbers are for the undistorted form.", "Aligned by the mean electrostatic potential, HSE06's valence-band top lies 0.71 eV below r²SCAN's, and its conduction-band bottom 0.42 eV above r²SCAN's, whose gap is 2.18 eV with the supercell's settings. Unless it is said below, a deep level stays put while those edges move, so its depth changes by that edge's shift.", "With r²SCAN, VASP also ran the states that are stable or nearly so in a larger supercell, of 130 atoms whose images lie 12.6 Å apart, but at a charge of +2, a carrier that was held in the first cell didn't stay localised there. So they all keep the first cell's energies, of which that state's is less sure than usual.", "At a charge of 0, it has 4 O at 1.89 Å, where Ba had 12 O at 2.79 to 2.93 Å (of which 8 O are now 3.31 to 4.23 Å away), and lies 1.6 Å off the site. At a charge of −1, with one unpaired electron and 78% of the atoms' spin on one Ni, it has 4 O at 2.01 to 2.04 Å, where Ba had 12 O at 2.79 to 2.93 Å (of which 8 O are now 3.26 to 4.19 Å away), and lies 1.5 Å off the site. At a charge of +1, with one unpaired electron and 74% of the atoms' spin on one Ni, it has 4 O at 1.80 to 1.88 Å, where Ba had 12 O at 2.79 to 2.93 Å (of which 8 O are now 3.26 to 4.13 Å away), and lies 1.5 Å off the site. At a charge of +2, with two unpaired electrons and 47% of the atoms' spin on one Ni, it has 4 O at 1.80 Å, where Ba had 12 O at 2.79 to 2.93 Å (of which 8 O are now 3.25 to 4.13 Å away), and lies 1.5 Å off the site.", "At a charge of −2 it or the atoms near it can rearrange, but the best such structure that was found misses being stable by 0.68 eV where it comes nearest: it has 6 O at 1.83 to 2.99 Å, where Ba had 12 O at 2.79 to 2.93 Å (of which 6 O are now 3.62 to 4.45 Å away), and lies 1.6 Å off the site.", "At a charge of +1 the defect can capture an electron from the conduction-band bottom, which frees 1.76 eV. The atoms then move, by 1.4 amu^½ Å in mass-weighted distance, and give 0.82 eV to phonons, so the emission peaks at 0.94 eV. Of that relaxation, 0.38 eV is the correction for the cell's size, mostly for the ions' polarisation beyond it. The motion and its forces are only those within the cell. By the forces that set off that motion, the phonons' mean energy is 66 meV, and so the Huang–Rhys factor is 12. That makes the band 0.54 eV wide at half its height in the cold, and 0.59 eV at 300 K. The two states' parabolas cross 0.27 eV up, which is the classical barrier to capture without light. Any error in HSE06's gap passes into these energies. Stiff modes rule the phonons' mean energy, so the Huang–Rhys factor is a lower bound. This isn't the light of a transition within Ni's own d or f shells, which wasn't calculated. In our tests in GaN, this method's emission peaks were 0.15 to 0.9 eV too low.", "Where Ni has a partly filled d or f shell, its levels are less sure, since r²SCAN misplaces such a shell. The spin isn't settled, since with two unpaired electrons the charge of 0 lies only about 0.07 eV higher than with none. At a charge of −2 a state with two unpaired electrons lay lowest in PBEsol, but had some of its charge in a band. So the one that was kept, with no unpaired electrons, may be an excited state, and that charge more stable than it seems.", "O₂ is taken as no richer than at 1000 K and 1 bar, and all else is at 0 K. With the Fermi level less than 0.24 eV above the valence-band top its energy is below zero, so it would form until it had pushed the Fermi level back.", "The level (+2/+1) lies inside r²SCAN's own valence band, and would leave the gap if it moved with that edge to HSE06's. The level (0/−1) lies inside r²SCAN's own conduction band, and would leave the gap if it moved with that edge to HSE06's. An electron that might trap itself beside it wasn't sought. Only the nearest neighbours are listed, so longer bonds may be left out. In such a compound of Ti, HSE06's gap may be too wide as well as too narrow, and the levels' depths err with it. The edges' error also passes into the formation energies of charged states, and of those with a shallow or localised carrier.", "Another form of this crystal is 2 meV per atom lower, so this one may be unstable to a distortion that this supercell can't hold.", "The functionals r²SCAN, HSE06 and DD-RSH-CAM agree that this defect can turn positive (a donor level) or negative (an acceptor level), but not on its charges: in r²SCAN it is stable at a charge of +2, +1, 0 and −1; in HSE06 at +1, 0, −1 and −2; in DD-RSH-CAM at +1, 0 and −2. A level counts here however deep it is, and needn't dope the crystal. Further charges may be stable in r²SCAN and DD-RSH-CAM. Of the levels that can be compared, (+1/0) differs most: r²SCAN, HSE06 and DD-RSH-CAM put it 47%, 39% and 44% of the way up their gaps, and differ by 8% of the gap. These results aren't independent: each hybrid starts from r²SCAN's structures and spins and tries no other charge, and r²SCAN takes HSE06's band edges.", "Across a series of dopants on Ba's site in this crystal, r²SCAN, HSE06 and DD-RSH-CAM mostly agree on the trend of the levels that all three give as values. Among 9 dopants, 15 pairs of those levels have the same charges and lie at least 5% of the gap apart in some functional, and all three put 12 of these pairs in the same order. That leaves out any level that one of them doesn't settle, on which they may agree less. On whether a dopant can turn positive, negative, both or neither anywhere in the gap, they agree for 7 of the 7 whose stable charges all three give."]}, "run_times": {"this_property": ["Our DFT code, r²SCAN single point (5 atoms, 128 k-points): 5 s on 4 vCPUs (AMD EPYC).", "Our DFT code, HSE06 single point (5 atoms, 128 k-points): 11 s on 16 vCPUs (AMD EPYC).", "Our DFT code, r²SCAN single point with band energies (5 atoms, 250 k-points, bands at 4 k-points): 5 s on 4 vCPUs (AMD EPYC).", "Our DFT code, r²SCAN DFPT Γ-point phonons, permittivity and Born charges with their ground state (5 atoms, 250 k-points, further k-points of its own for the field's response): 31 s on 4 vCPUs (Intel Xeon).", "pydefect, finite-size charge corrections, 39 runs: 2 to 4 s each on 4 vCPUs (AMD EPYC), summing to 1.9 min.", "Its runs, timed or not, include those on the perfect crystal, and any on an element, but not those behind its hull of competing phases."]}}